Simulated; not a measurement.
{"step": "Ir(C2H4)2* → Ir(C2H4)* + C2H4*", "face": "IrSi(011)", "about": "Part of a network of reactions for the thermal atomic layer deposition of IrSi on itself. The slab was cut from the crystal at rev-vdW-DF2's lattice (a = 5.556, b = 3.295, c = 6.265 Å), and is 7.4 Å thick, with its lowest 50% of atoms held and Si outermost. In rev-vdW-DF2 it had the lowest surface energy, by only 1 to 3%, of 38 endings of 9 low-index faces that aren't polar, each in its smallest cell, at chemical potentials midway between those of the film's equilibria with its two neighbouring solids. In rev-vdW-DF2's tests of this slab with Cl, CO and an adatom, a finer k-mesh than the energies' moved an energy of adsorption by up to 0.03 eV (1.6%), and more held layers by 0.07 eV (4.1%), where the percentages are of those energies' mean size.", "method": "Plane-wave PAW DFT in our DFT code. rev-vdW-DF2 made the structures and vibrations, from starts that learned potentials proposed, and r²SCAN+rVV10, optB88-vdW and RPBE are single points on those structures. optB88-vdW is close kin to rev-vdW-DF2, so their agreement shows little, and RPBE has no dispersion, so it binds large fragments too weakly. A star marks what is adsorbed. Each fragment is alone in its cell on a clean face, where a film that grows is crowded and rough. Energies are electronic, with no zero-point energy unless they say so. The slab is Ir48Si48, with its lowest 48 atoms held, in a cell of 1.57 nm² by 25 Å, with a dipole correction. Its k-mesh is 2×2 shifted for structures and 2×2 shifted for energies, which are extrapolated from a Gaussian smearing of 0.2 eV. Each energy had a search for lower electronic states. rev-vdW-DF2's also tested for a magnet, and the other methods have spin only where it found one. Wavenumbers are with the slab held still, so by the reduced mass the stretch of a bond to one of its atoms is too low, by up to about half where that atom is much the lighter. Reactants and products are each at their lowest found, and apart, from runs that aren't among those timed here. Atoms count as bonded within 1.22 times the sum of their covalent radii plus 0.1 Å, and hollows of different stacking aren't told apart.", "search": "The learned potential PET-MAD began 32 scans, and refined the lowest, which it also tried at 24 other places. Another learned potential climbed from 32 copies of the lowest tops. DFT tried 4 of the lowest paths, and a lower one may exist. Moves between sites and conformers are taken to be faster than the step. One calculator jumped between all these structures, which is the likely cause of any warning on its trajectory's energy.", "known_errors": ["Against 15 barriers of small molecules on Ru, Rh, Ir and NiAl, derived from measurements (three are those of functionals that match molecular beams, one of them RPBE), the mean absolute error was 0.41 eV (46% of the mean size) in rev-vdW-DF2, 0.50 (55%) in r²SCAN+rVV10, 0.35 (39%) in optB88-vdW and 0.16 (18%) in RPBE. On average rev-vdW-DF2 put the 7 from the gas 0.56 eV (77%) too low, the 5 splittings on the surface 0.29 eV (31%) too low and the 3 recombinations 0.28 eV (22%) too high. In rev-vdW-DF2, 29 differences between them of over 0.2 eV (0.87 on average) were 58% off, and 86% had the right sign. So rev-vdW-DF2 missed our pass mark (0.2 eV and 25%, with differences under 50% off and 85% right in sign). RPBE met it. Trends between faces are barely tested. No measured case had a halogen, a precursor or a large ligand, or was on Mo or a silicide.", "In all 26 whole reactions that were checked against tabulated enthalpies (of metal halides, carbonyls and RuO₄), all four methods put the way from the gaseous precursor to the film too far uphill, by a mean 1.6 to 1.9 eV a molecule (47% to 57% of the mean size). Their spread doesn't show this error, and how it's shared among the steps is unknown.", "A random 162 steps were searched again on PET-MAD alone, about three times as hard and from another seed. In rev-vdW-DF2 its top was over 0.1 eV lower (about 14% of a typical barrier) in 24, and that much higher in 11. Only 10 of the lower ones were converged saddles that lead to the products, and those were at most 0.5 eV lower.", "As a test of the program alone, VASP made r²SCAN+rVV10 single points on the same structures for 1099 steps of smaller fragments without spin. Its barriers differed from our DFT code's by a mean 0.004 eV (0.6% of their mean size), and by at most 0.03."], "outcome": "On the lowest proposed path DFT couldn't converge this step's saddle, so the barrier is only an estimate, which may be too high or too low. The top is no stationary point: DFT relaxed it with its reacting coordinates held where PET-MAD's path was highest, and with springs on any other bond within the adsorbate that was about to part. ", "reaction_energy_eV": {"rev-vdW-DF2": 0.09, "r²SCAN+rVV10": 0.13, "optB88-vdW": 0.09, "RPBE": 0.32, "range": "0.23 eV, 146% of their mean size (0.04 eV without RPBE)", "signs": "agree"}, "in_rev-vdW-DF2": {"apart": {"Ir(C2H4)2*": "Ir to 2 Ir and 2 Si", "Ir(C2H4)*": "Ir to 4 Ir and 2 Si", "C2H4*": "C to 1 Si; C to 1 Ir"}, "at_the_top": {"bonds_to_the_slab_Å": {"Ir1–Si(s)": [2.33, 2.36], "Ir1–Ir(s)": [2.78, 2.86]}, "own_bonds_Å": {"Ir1–C2": 2.1, "Ir1–C5": 2.13, "C2–C5": 1.42, "C8–C11": 1.34}, "bader_charge_e": -0.56, "bader_charges_e": {"Ir1": -0.47, "C2": -0.15, "C5": -0.09, "C8": -0.07, "C11": -0.06}, "work_function_eV": {"clean": 4.95, "with_it": 4.52}, "d_band_centre_of_the_bonded_atoms_when_clean_eV": -2.11, "largest_move_of_a_slab_atom_Å": 0.16, "wavenumbers_cm-1": "59i 41 45 56 65 73 79 101 112 138 141 173 421 490 657 777 807 862 911 931 949 965 1021 1175 1179 1201 1333 1404 1419 1464 1611 2995 2998 3013 3017 3070 3084 3096 3112"}}, "run_times": ["a search for a fragment's poses with the learned potential PET-MAD (109 atoms): 968 s on 16 vCPUs (Intel Xeon).", "a search for a step's saddles with the learned potential PET-MAD (109 atoms): 2,082 s on 16 vCPUs (AMD EPYC).", "rev-vdW-DF2 search for a saddle and its ends in our DFT code, with the learned potential PET-MAD choosing the steps, 2 runs (109 atoms): 864 to 3,884 s each on 16 vCPUs (AMD EPYC, Intel Xeon).", "rev-vdW-DF2 relaxation of a slab in our DFT code (96 atoms): 55 s on 16 vCPUs (AMD EPYC).", "rev-vdW-DF2 single point on a slab in our DFT code, with a search for lower electronic states, 3 runs (96 to 109 atoms): 29 to 325 s each on 16 vCPUs (AMD EPYC, Intel Xeon).", "r²SCAN+rVV10 single point on a slab in our DFT code, with a search for lower electronic states, 2 runs (96 to 109 atoms): 116 to 236 s each on 16 vCPUs (AMD EPYC).", "optB88-vdW single point on a slab in our DFT code, with a search for lower electronic states, 2 runs (96 to 109 atoms): 31 to 36 s each on 16 vCPUs (AMD EPYC).", "RPBE single point on a slab in our DFT code, with a search for lower electronic states, 2 runs (96 to 109 atoms): 21 to 34 s each on 16 vCPUs (AMD EPYC).", "searches for saddles and their ends with a learned potential, and not DFT (109 atoms): 10 s on one shared H100.", "rev-vdW-DF2 force constants of an adsorbate by finite differences in our DFT code, 3 runs (109 atoms): 463 to 953 s each on 16 vCPUs (AMD EPYC, Intel Xeon)."]}